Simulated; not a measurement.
{"material": "amorphous Si₆₇H₂₀N₇C₆ at 2.205 g/cm³", "nominal_atomic_percent": {"C": 6.0, "H": 20.0, "N": 7.0, "Si": 67.0}, "how_its_cells_were_made": "Learned potentials (NEPs) cooled 6 melts of about 117 atoms (starting temperature 2400 to 2600 K) at 5.2 to 21 K/ps, at the stated density. Of several coolings of each, the amorphous one of lowest energy was annealed by the learned potential PET-MAD. The amorphous ones were 6 from NEP89. VASP, in r²SCAN+rVV10 without spin, then relaxed each glass's atoms at 0 K. Springs hindered gas molecules from forming while it was hot. The density is an input. So fast a quench leaves far more dangling bonds than a real film has, and the composition may really crystallise or unmix.", "caution": "Some of these results are doubtful; see the notes after them.", "remarks": ["Some of these results are doubtful; see the notes after them."], "cell": "Number 5 of 6. One cell's values scatter about the glass's.", "atoms_in_the_cell": {"C": 7, "H": 24, "N": 8, "Si": 79}, "structure": {"method": "A learned potential's quench, last relaxed in r²SCAN+rVV10 by our DFT code.", "cubic_cell_side_angstrom": 12.247, "positions_angstrom": {"C": [[12.06, 1.71, 6.63], [2.8, 8.64, 6.61], [0.51, 10.4, 5.1], [2.39, 0.08, 0.66], [1.38, 0.63, 1.7], [6.16, 3.59, 3.48], [0.35, 4.72, 6.43]], "H": [[0.49, 10.41, 8.91], [0.48, 1.16, 5.93], [2.81, 9.72, 6.56], [0.47, 2.98, 10.65], [3.49, 11.86, 9.31], [12.11, 9.56, 5.34], [1.89, 1.26, 2.44], [0.62, 1.25, 1.22], [2.13, 2.47, 6.14], [0.87, 12.09, 2.25], [1.34, 10.06, 4.48], [2.25, 0.4, 7.45], [12.24, 4.18, 5.56], [2.34, 12.11, 4.6], [11.61, 2.22, 0.15], [3.82, 8.26, 6.56], [0.52, 5.76, 6.18], [1.2, 4.44, 4.06], [2.23, 8.24, 5.77], [2.34, 8.32, 7.55], [0.89, 10.84, 6.02], [1.27, 4.25, 6.78], [11.85, 4.64, 7.22], [12.19, 11.15, 4.55]], "N": [[2.51, 1.98, 9.54], [4.62, 1.94, 1.59], [4.24, 11.89, 2.76], [2.67, 3.02, 12.15], [3.96, 1.91, 4.38], [3.33, 4.16, 2.61], [0.16, 1.96, 7.84], [4.57, 1.07, 11.16]], "Si": [[1.67, 11.06, 11.67], [7.02, 12.18, 3.82], [11.72, 8.11, 10.98], [9.65, 2.83, 4.09], [4.21, 8.08, 0.2], [6.03, 5.11, 4.69], [1.82, 7.36, 10.99], [11.93, 6.17, 9.35], [5.5, 3.95, 8.65], [6.58, 3.81, 10.68], [3.57, 2.7, 5.91], [0.45, 11.64, 9.78], [1.65, 7.27, 2.83], [4.46, 2.9, 3.03], [2.0, 5.46, 9.56], [7.29, 2.3, 4.31], [3.39, 8.76, 2.29], [9.31, 11.6, 4.03], [7.82, 0.0, 7.66], [3.76, 0.18, 4.32], [7.69, 3.77, 7.75], [10.54, 11.89, 10.61], [8.27, 6.92, 0.03], [10.09, 5.16, 3.39], [6.65, 7.17, 3.74], [7.79, 5.4, 6.2], [11.78, 8.43, 2.3], [3.11, 9.37, 10.78], [8.67, 2.54, 0.99], [9.82, 9.41, 3.22], [3.91, 5.04, 5.74], [3.91, 5.64, 8.12], [5.44, 4.7, 0.22], [7.86, 9.13, 6.79], [1.52, 6.11, 0.8], [9.8, 6.37, 5.46], [4.99, 9.56, 9.24], [12.16, 9.94, 0.52], [8.38, 9.08, 11.36], [10.67, 7.17, 0.6], [9.91, 1.06, 2.45], [7.71, 1.85, 11.24], [1.44, 1.05, 8.53], [6.99, 1.88, 6.61], [10.17, 9.62, 9.99], [9.74, 2.91, 8.47], [10.27, 2.0, 6.28], [5.41, 11.01, 5.19], [7.03, 4.13, 1.86], [10.63, 7.2, 7.6], [5.3, 10.16, 0.41], [10.72, 3.42, 0.11], [5.34, 7.22, 9.13], [8.14, 6.11, 2.24], [4.92, 1.94, 7.64], [1.93, 3.24, 10.59], [8.92, 10.07, 1.19], [6.14, 10.61, 7.37], [5.85, 6.77, 11.49], [3.45, 11.02, 1.53], [7.08, 7.12, 7.6], [6.55, 10.47, 10.73], [8.51, 8.2, 4.74], [5.39, 9.13, 3.58], [5.56, 0.43, 1.87], [8.46, 5.32, 10.57], [8.8, 7.11, 9.1], [6.06, 0.32, 11.72], [11.57, 5.18, 1.39], [3.96, 1.01, 9.56], [10.54, 4.35, 10.19], [8.97, 0.97, 9.51], [10.03, 9.56, 7.63], [9.73, 11.81, 6.38], [10.55, 11.7, 0.69], [3.19, 4.42, 0.87], [2.46, 5.18, 3.79], [6.83, 10.35, 2.14], [3.54, 1.56, 0.24]]}}, "density": {"method": "It's an input.", "g_per_cm3": 2.2}, "pressure": {"method": "The static pressure at that density, in r²SCAN+rVV10 by our DFT code.", "known_error": "It was within 1.5 GPa of VASP's in 19 films. It depends on the quench, and isn't a prediction of a deposited film's stress.", "gpa": 0.4}, "thermal_conductivity": {"method": "Calculated by the harmonic theory of Allen and Feldman, in r²SCAN+rVV10 without spin, by our plane-wave PAW DFT code. That relaxed the cell's atoms again at its volume, to 0.003 eV/Å, and found its force constants by perturbation theory, at 500 eV and the k-point (¼, ¼, ¼). They were interpolated to 4×4×4 wavevectors. The long-ranged forces of the Born charges are left out in this cell, where the filled and empty levels at that k-point, which may be a defect's, lie within 0.5 eV, and the levels there are smeared by 0.05 eV. A mode's diffusivity sums its couplings to the others by the heat flux, and we gave that sum's delta function a Gaussian's standard deviation of 1.1 meV, which is four spacings of the lower half of the modes. The modes have Bose–Einstein statistics, and the structure is frozen at every temperature. Anharmonicity, the long free paths of sound waves, any electrons' heat and a film's interfaces are left out.", "known_error": "It failed its check, and can read far too low. For 17 films of silicon nitride, silicon and carbon at room temperature, it gave a median 0.7 of the measured value, and 0.4 to 1.0 for eight in ten. It told them apart no better than one constant does. Hydrogenated silicon came out at a third of the measured value, and a bulk diamond-like carbon at under a tenth. Three carbon films read 0.8 to 1.5 at room temperature, and 0.4 to 0.9 at 100 K.", "cautions": ["Some of these results are doubtful; see the notes after them."], "at_300_k_w_per_m_k": 0.633, "along_x_y_and_z_at_300_k_w_per_m_k": [0.536, 0.634, 0.731], "by_temperature_w_per_m_k": {"100 K": 0.374, "150 K": 0.495, "200 K": 0.565, "250 K": 0.607, "300 K": 0.633, "400 K": 0.663, "500 K": 0.678, "600 K": 0.687}, "notes_on_the_results": {"cautions": ["In this cell, halving or doubling the Gaussian changes the value at 100 K by 11%."]}}, "notes_on_the_results": {"caution": ["Some or all of this glass's cells have partly unmixed, into domains about as wide as a cell. So the values can depend on the cell's size, and needn't be a uniform glass's."], "remarks": ["The cells together hold free molecules, which a real film might lose: 2 C2H6, 4 CH4."]}, "run_times": ["r²SCAN+rVV10 relaxation, perturbation theory and Allen–Feldman sums in our DFT code (118 atoms): 1,743 s on 16 vCPUs (AMD EPYC)."]}